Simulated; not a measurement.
{"formula": "Tl2TeBr6", "space_group": "P4/mnc", "property": "relaxed structure and ground state", "method": {"name": "optB88-vdW", "program": "VASP 6.6.1", "in_general": "The crystal is relaxed with density functional theory in VASP, a plane-wave PAW code, using optB88-vdW, a nonlocal van der Waals functional, with spin. DFT starts from a learned potential's guess (PET-MAD or PET-OMat) where that lies near the starting structure, and from the starting structure too where the guess goes far. A few collinear magnetic orders are tried wherever a moment survives, and the relaxation keeps the starting symmetry unless such an order lowers it. All this is at 0 K, for perfectly ordered crystals, without zero-point energy, spin–orbit coupling or a Hubbard U. VASP gives the energies, forces and stresses, and our own optimiser moves the atoms and the cell, with the stress corrected for the finite cutoff.", "caveats": ["Spin–orbit coupling, which is left out, may narrow this gap. In our tests on 202 insulators with thallium, pooled over methods from PBE and r²SCAN to hybrids and G₀W₀, it took 0.15 eV off the gap in the median, and up to 1.0."]}, "structure": {"cell": {"a": 7.333, "c": 11.139}, "sites": [["Tl", "4d", 0, 0.5, 0.25], ["Te", "2a", 0, 0, 0], ["Br", "4e", 0, 0, 0.2473], ["Br", "8h", 0.2052, 0.3122, 0]], "relaxed_in": "optB88-vdW", "starting_structure": "a measured one from the Crystallography Open Database", "before_relaxation": {"space_group": "P4/mnc", "cell": {"a": 7.468, "c": 10.682}, "sites": [["Tl", "4d", 0, 0.5, 0.25], ["Te", "2a", 0, 0, 0], ["Br", "4e", 0, 0, 0.255], ["Br", "8h", 0.2292, 0.2883, 0]]}}, "values": {"volume_Å3_per_atom": 33.28, "density_g_per_cm3": 5.63, "formation_energy_eV_per_atom": -0.636, "band_gap_eV": 1.94, "least_direct_gap_eV": 2.15, "magnetic_order": "none"}, "measured": ["Measured at an unlisted temperature: a = 7.468 Å and c = 10.682 Å (Journal of Alloys and Compounds 367, 115, 2004; COD 1533512). The relaxed volume is 0.5% larger. In the measured cell, the relaxed fractional coordinates put every atom within 0.26 Å of its measured place."], "notes_on_the_results": {"notes": ["Relaxed Tl₂TeBr₆: space group P4/mnc, 18 atoms in the primitive cell, 33.28 Å³ per atom, 5.63 g/cm³", "Neighbours: Tl has 8 Br (4 at 3.45 and 4 at 3.67 Å) [distorted TlBr₈ cube; 4 more Br at 4.20 Å]. Te has 6 Br (4 at 2.74 and 2 at 2.75 Å) [TeBr₆ octahedron]. Br1 has 1 Te at 2.75 Å and 4 Tl at 3.67 Å. Br2 has 1 Te at 2.74 Å and 2 Tl at 3.45 Å.", "DFT ends in this structure both from the starting structure and from a learned potential's guess.", "Formation energy: −0.636 eV per atom, from hcp Tl (space group P6_3/mmc), trigonal Te (space group P3_121) and solid Br₂ (space group Cmce).", "Magnetism: no moments survive from a start with parallel spins.", "Band gap (optB88-vdW): 1.94 eV, indirect, from M to R. The least direct gap is 2.15 eV, at a point near k = (0.41, 0, 0.41). Spin–orbit coupling, which is left out, may narrow this gap. In our tests on 202 insulators with thallium, pooled over methods from PBE and r²SCAN to hybrids and G₀W₀, it took 0.15 eV off the gap in the median, and up to 1.0. Here k is in the reciprocal axes of the conventional cell."]}, "run_times": {"this_calculation": ["VASP, optB88-vdW single point, 2 runs (18 atoms, 8 k-points, spin-polarised, light settings): 84 to 89 s each on 32 vCPUs (AMD EPYC).", "The learned potential PET-OMat, finite-difference Hessian to precondition DFT's relaxation, 3 runs (18 atoms): 7 to 11 s each on 4 vCPUs (AMD EPYC), summing to 26 s.", "VASP, optB88-vdW relaxation, 3 runs (18 atoms): from 3.3 min (8 k-points, 6 steps) to 4.1 min (36 k-points, 3 steps) on 32 vCPUs (AMD EPYC), summing to 11 min.", "VASP, optB88-vdW single point with band energies (18 atoms, 16 k-points, bands at 89 k-points): 6.3 min on 32 vCPUs (AMD EPYC).", "Together these used 11 vCPU-hours."]}}